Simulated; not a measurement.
{"material": "amorphous SiO₂/largely crystalline HfO₂ with an oxide layer of 75% La and 25% Mg", "family": "dipole layers between amorphous silica and largely crystalline hafnia", "design": {"dopant": "La", "codopant": "Mg", "share": 25}, "added_cations_1e14_per_cm2": {"La": 5.44, "Mg": 1.81}, "method": "Learned potentials made this structure. NEP89 quenched the two films, and PET-MAD relaxed them, and then, with every mass set to 25 u, melted the middle of the stack at 5000 K, held it at 3200 K for 4.5 ps, cooled it to 1400 K in 9 ps and then to 100 K, and relaxed it. r²SCAN at 500 eV (PAW, Γ point, dipole correction) then relaxed it for up to 12 steps, towards 0.12 eV/Å. Atoms tagged 0 stayed where the potentials put them, and those tagged 2 moved as one body. The undoped stacks' and crystalline oxides' values were calculated beforehand in the DFT code, with the same PAW files. A threshold shift is the vacuum step of a blank, which is the same stack with a layer of HfO₂, less this stack's.", "check_against_measurements": "This method missed its check: for six elements, differences between mean shifts were 0.32 V off, where 0.25 was allowed and predicting no change gives 0.44. That supports a large change's direction, and not its size. The other quantities are unchecked.", "limits": "There is no silicon channel, gate metal or fixed charge, and the layer was put at the interface by hand. The potentials have no explicit long-range electrostatics. PET-MAD's energies favour large dipoles more than r²SCAN's do, so it probably exaggerates differences between layers. The slab's free faces can set its gap. The melt's height is fixed by an assumed volume for each oxide, which the added thickness mostly repeats.", "note": "This is one small glass. Its step scatters from glass to glass by 0.6 to 1.2 V, depending on the layer, so only the mean of many is a prediction. A state's shares are as the DFT code divides it among the atoms, and another division would give other shares.", "zero_of_the_shifts": "The blank only adds HfO₂ to HfO₂, which should shift nothing, yet its vacuum step lies 0.26 ± 0.05 V from that of the stack with no layer, for an unknown cause. So the zero of these shifts is unsure by about that much, and those from the blank were mostly more negative than the measured ones.", "threshold_shift_of_all_cells_V": {"mean": -0.544, "standard_error": 0.069, "cells": 126, "mean_from_the_stack_with_no_layer": -0.279}, "r2SCAN": {"vacuum_step_hafnia_less_silica_eV": -0.241, "slab_gap_eV": 2.911, "highest_filled_state_shares": {"Si": 0.03, "O": 0.95, "Hf": 0.0, "La": 0.01, "Mg": 0.0}, "lowest_empty_state_shares": {"Si": 0.0, "O": 0.45, "Hf": 0.53, "La": 0.02, "Mg": 0.0}, "threshold_shift_V": -0.155, "largest_force_left_eV_per_angstrom": 0.099, "dopants": {"La": {"effective_coordination_number": 6.54, "oxygen_bond_angstrom": 2.487, "share_of_its_oxygens_on_Si": 0.66, "share_of_its_oxygens_on_Hf": 0.51}, "Mg": {"effective_coordination_number": 4.14, "oxygen_bond_angstrom": 2.018, "share_of_its_oxygens_on_Si": 0.56, "share_of_its_oxygens_on_Hf": 0.67}}, "Si_O_Si_bridges": 39, "oxygens_on_one_Si": 19, "O_O_bonds": 0}, "structure_from_the_learned_potentials": {"cell_angstrom": [10.5, 10.5, 30.0], "elements": "Si O O Si Si Si Si O O Si Si O Si O O O O O O Si O O Si O O O O Si O Si O Si O O O O O O Si O O O Si O Si O Si Si O Si O Si Si O O Si O O O O O O O Si O Si O O O O O O O O O O Hf O O O O O O Hf Hf O Hf Hf Hf Hf O Hf O O Hf Hf Hf O O O O O O Hf Hf O O O O O O O Hf O O Hf O O O O O Hf O Hf O O O O O O O Hf O Hf O Hf Hf O O O Hf O Hf Hf O La O La O O O La O O O La La O O Mg O Mg La", "tags": "1110011111001010100011011001101010001010101110000111001010011011011101011112112112111111121112112111212211211121221112212111221212211211211122111111111111111111111", "positions_angstrom": [[8.458, 0.827, 16.159], [3.444, 4.165, 10.83], [3.786, 8.251, 14.048], [3.596, 3.694, 6.556], [5.059, 10.08, 8.375], [6.914, 4.061, 12.318], [9.696, 4.757, 16.059], [9.019, 1.551, 14.762], [10.293, 3.335, 16.645], [2.31, 8.74, 13.397], [6.963, 6.134, 8.143], [6.933, 4.547, 8.433], [8.73, 7.787, 12.285], [4.485, 0.013, 5.165], [5.072, 9.844, 12.296], [4.47, 0.942, 7.679], [9.421, 9.025, 11.522], [0.477, 1.61, 7.822], [4.698, 9.013, 7.228], [1.615, 8.083, 7.014], [5.693, 3.085, 12.842], [10.336, 6.112, 9.251], [4.222, 6.594, 6.508], [6.865, 3.065, 10.714], [9.052, 4.104, 10.031], [10.227, 4.294, 7.165], [6.672, 10.283, 8.542], [4.209, 8.948, 11.271], [0.396, 2.797, 13.591], [5.058, 1.201, 6.162], [9.32, 6.387, 11.693], [3.952, 9.093, 5.764], [9.945, 0.189, 9.676], [4.401, 7.62, 5.228], [2.312, 8.982, 5.805], [0.42, 6.954, 6.942], [1.564, 9.923, 14.199], [8.428, 6.353, 7.44], [3.134, 3.497, 9.439], [5.656, 6.439, 7.251], [1.463, 7.357, 13.67], [4.059, 3.789, 8.103], [8.998, 0.036, 11.048], [7.458, 0.339, 11.104], [7.696, 3.468, 9.393], [4.502, 2.638, 5.711], [7.608, 0.792, 7.643], [0.862, 3.185, 7.64], [8.03, 2.126, 8.514], [6.262, 6.839, 10.946], [9.734, 1.118, 12.125], [9.988, 5.32, 10.617], [9.959, 5.845, 7.681], [2.048, 3.235, 6.539], [7.111, 7.782, 11.966], [10.395, 0.1, 8.076], [6.854, 7.07, 9.456], [1.39, 3.783, 9.066], [3.802, 5.15, 5.907], [4.387, 9.741, 9.811], [2.661, 8.987, 11.795], [8.996, 0.065, 7.214], [0.289, 5.672, 19.833], [9.395, 2.238, 13.319], [0.916, 9.347, 7.815], [6.678, 5.106, 15.19], [3.117, 1.893, 9.792], [4.752, 7.43, 11.076], [6.688, 1.162, 6.327], [8.352, 3.325, 12.775], [2.917, 7.122, 7.423], [8.707, 8.057, 13.872], [1.301, 0.672, 20.492], [3.545, 5.532, 16.747], [0.098, 8.125, 18.368], [6.775, 0.232, 24.835], [7.435, 3.117, 18.861], [7.216, 10.429, 15.649], [8.704, 6.008, 23.195], [10.326, 5.739, 17.27], [10.252, 5.488, 14.765], [9.969, 3.968, 22.454], [5.456, 4.018, 15.384], [7.324, 10.145, 20.216], [9.095, 6.713, 18.785], [3.563, 7.733, 21.343], [0.629, 9.985, 18.81], [5.652, 5.542, 20.0], [0.175, 2.319, 21.442], [5.302, 5.809, 23.704], [1.492, 3.3, 20.218], [5.683, 2.272, 21.726], [3.872, 0.172, 20.73], [3.615, 9.4, 23.663], [4.348, 8.871, 19.986], [10.391, 5.889, 21.882], [7.641, 7.587, 22.489], [3.684, 5.245, 20.073], [7.69, 1.737, 17.3], [8.262, 7.695, 17.141], [6.687, 4.81, 24.679], [9.781, 0.021, 16.737], [0.407, 7.509, 22.959], [5.535, 9.851, 23.644], [2.866, 1.757, 19.163], [6.388, 8.582, 21.068], [7.448, 2.675, 22.745], [6.185, 6.152, 21.907], [6.607, 3.887, 20.591], [4.682, 7.262, 18.731], [2.026, 2.472, 22.58], [9.375, 9.974, 20.113], [2.779, 0.543, 22.407], [6.1, 7.879, 23.815], [6.165, 9.584, 18.685], [6.245, 7.718, 17.436], [1.93, 7.585, 16.332], [6.42, 0.264, 22.027], [4.66, 4.095, 22.681], [4.066, 2.65, 20.552], [3.548, 6.54, 24.207], [2.987, 4.088, 21.599], [1.637, 0.82, 17.765], [3.944, 3.432, 13.775], [8.583, 9.266, 23.106], [9.927, 0.8, 22.55], [7.105, 6.713, 19.161], [8.939, 2.396, 24.784], [2.459, 9.018, 19.124], [1.875, 5.634, 22.172], [4.495, 1.286, 23.231], [3.139, 6.667, 15.142], [9.204, 7.477, 20.974], [8.217, 0.924, 23.665], [5.831, 4.227, 18.189], [10.202, 9.29, 21.952], [8.341, 4.051, 23.88], [2.82, 5.079, 13.914], [2.36, 3.43, 18.0], [8.714, 4.649, 18.764], [2.498, 7.667, 22.962], [1.493, 9.598, 22.711], [4.2, 3.633, 17.051], [0.203, 3.897, 18.654], [3.177, 1.977, 12.733], [5.208, 1.454, 11.167], [5.23, 9.016, 16.334], [1.248, 1.426, 15.469], [4.433, 1.658, 17.873], [6.464, 5.306, 11.3], [8.045, 4.712, 16.01], [6.206, 8.858, 14.187], [6.062, 6.565, 15.667], [0.631, 4.659, 11.512], [9.597, 2.517, 19.69], [2.278, 6.685, 18.494], [10.24, 8.013, 15.673], [6.944, 5.181, 13.617], [3.318, 2.6, 15.458], [5.78, 0.315, 17.123], [6.758, 1.517, 19.965], [0.931, 5.43, 13.251], [1.373, 2.352, 11.348]]}, "structure_after_r2SCAN": {"cell_angstrom": [10.5, 10.5, 30.0], "elements": "Si O O Si Si Si Si O O Si Si O Si O O O O O O Si O O Si O O O O Si O Si O Si O O O O O O Si O O O Si O Si O Si Si O Si O Si Si O O Si O O O O O O O Si O Si O O O O O O O O O O Hf O O O O O O Hf Hf O Hf Hf Hf Hf O Hf O O Hf Hf Hf O O O O O O Hf Hf O O O O O O O Hf O O Hf O O O O O Hf O Hf O O O O O O O Hf O Hf O Hf Hf O O O Hf O Hf Hf O La O La O O O La O O O La La O O Mg O Mg La", "tags": "1110011111001010100011011001101010001010101110000111001010011011011101011112112112111111121112112111212211211121221112212111221212211211211122111111111111111111111", "positions_angstrom": [[8.327, 0.696, 16.07], [3.431, 4.157, 10.835], [3.701, 8.158, 14.009], [3.596, 3.694, 6.556], [5.059, 10.08, 8.375], [6.842, 4.008, 12.268], [9.588, 4.62, 16.019], [8.911, 1.466, 14.706], [10.184, 3.189, 16.579], [2.229, 8.632, 13.355], [6.963, 6.134, 8.143], [6.933, 4.547, 8.433], [8.676, 7.753, 12.249], [4.485, 0.013, 5.165], [5.008, 9.792, 12.273], [4.47, 0.942, 7.679], [9.38, 8.988, 11.494], [0.477, 1.61, 7.822], [4.698, 9.013, 7.228], [1.615, 8.083, 7.014], [5.62, 3.026, 12.79], [10.336, 6.096, 9.25], [4.222, 6.594, 6.508], [6.824, 3.051, 10.686], [9.036, 4.084, 10.019], [10.227, 4.294, 7.165], [6.672, 10.283, 8.542], [4.146, 8.907, 11.242], [0.317, 2.748, 13.575], [5.058, 1.201, 6.162], [9.254, 6.355, 11.655], [3.952, 9.093, 5.764], [9.949, 0.183, 9.675], [4.401, 7.62, 5.228], [2.312, 8.982, 5.805], [0.42, 6.954, 6.942], [1.481, 9.817, 14.151], [8.428, 6.353, 7.44], [3.126, 3.498, 9.442], [5.656, 6.439, 7.251], [1.394, 7.25, 13.631], [4.059, 3.789, 8.103], [8.968, 0.001, 11.025], [7.432, 0.316, 11.062], [7.68, 3.461, 9.385], [4.502, 2.638, 5.711], [7.608, 0.792, 7.643], [0.862, 3.185, 7.64], [8.03, 2.126, 8.514], [6.206, 6.809, 10.92], [9.692, 1.072, 12.103], [9.965, 5.3, 10.609], [9.959, 5.845, 7.681], [2.048, 3.235, 6.539], [7.056, 7.75, 11.937], [10.395, 0.1, 8.076], [6.84, 7.063, 9.453], [1.39, 3.783, 9.066], [3.802, 5.15, 5.907], [4.351, 9.72, 9.79], [2.595, 8.916, 11.757], [8.996, 0.065, 7.214], [0.149, 5.454, 19.8], [9.318, 2.186, 13.29], [0.916, 9.347, 7.815], [6.574, 4.96, 15.151], [3.098, 1.888, 9.764], [4.694, 7.394, 11.03], [6.688, 1.162, 6.327], [8.28, 3.268, 12.738], [2.917, 7.122, 7.423], [8.639, 7.999, 13.837], [1.167, 0.452, 20.449], [3.45, 5.38, 16.73], [-0.037, 7.937, 18.366], [6.609, -0.0, 24.785], [7.304, 2.914, 18.834], [7.052, 10.354, 15.542], [8.539, 5.776, 23.145], [10.208, 5.56, 17.26], [10.144, 5.39, 14.746], [9.803, 3.736, 22.404], [5.371, 3.855, 15.343], [7.175, 9.927, 20.186], [8.956, 6.52, 18.752], [3.353, 7.521, 21.263], [0.512, 9.797, 18.782], [5.499, 5.33, 19.947], [0.023, 2.09, 21.397], [5.136, 5.576, 23.655], [1.342, 3.074, 20.161], [5.52, 2.038, 21.666], [3.748, -0.046, 20.701], [3.449, 9.167, 23.613], [4.206, 8.668, 19.946], [10.229, 5.653, 21.841], [7.475, 7.354, 22.439], [3.534, 5.016, 20.028], [7.596, 1.585, 17.248], [8.133, 7.512, 17.107], [6.521, 4.577, 24.629], [9.626, -0.158, 16.612], [0.241, 7.277, 22.909], [5.369, 9.618, 23.595], [2.729, 1.579, 19.089], [6.207, 8.359, 21.02], [7.283, 2.442, 22.695], [6.028, 5.92, 21.859], [6.452, 3.669, 20.549], [4.554, 7.054, 18.705], [1.861, 2.239, 22.53], [9.22, 9.754, 20.077], [2.613, 0.311, 22.358], [5.934, 7.646, 23.765], [6.029, 9.389, 18.644], [6.12, 7.519, 17.415], [1.835, 7.417, 16.297], [6.254, 0.032, 21.978], [4.495, 3.863, 22.632], [3.904, 2.425, 20.506], [3.382, 6.307, 24.157], [2.826, 3.862, 21.554], [1.458, 0.661, 17.719], [3.868, 3.328, 13.736], [8.418, 9.033, 23.056], [9.762, 0.568, 22.5], [6.969, 6.505, 19.125], [8.774, 2.163, 24.734], [2.345, 8.86, 19.037], [1.71, 5.402, 22.122], [4.329, 1.053, 23.181], [3.101, 6.559, 15.14], [9.041, 7.246, 20.933], [8.051, 0.692, 23.616], [5.707, 4.037, 18.15], [10.039, 9.053, 21.913], [8.175, 3.819, 23.83], [2.761, 4.972, 13.922], [2.235, 3.258, 17.942], [8.575, 4.448, 18.719], [2.332, 7.435, 22.913], [1.328, 9.366, 22.661], [4.077, 3.472, 16.999], [0.061, 3.691, 18.608], [3.102, 1.899, 12.664], [5.163, 1.408, 11.132], [5.122, 8.824, 16.304], [1.141, 1.302, 15.424], [4.304, 1.484, 17.82], [6.378, 5.277, 11.274], [7.939, 4.577, 15.97], [6.115, 8.728, 14.158], [5.92, 6.402, 15.632], [0.592, 4.619, 11.504], [9.45, 2.301, 19.636], [2.13, 6.488, 18.466], [10.134, 7.879, 15.644], [6.853, 5.101, 13.585], [3.222, 2.458, 15.398], [5.642, 0.136, 17.08], [6.621, 1.293, 19.921], [0.876, 5.319, 13.273], [1.304, 2.296, 11.296]]}, "run_times": ["melt and quench of 2 cells with the learned potential PET-MAD, 64 runs (163 atoms): 2,056 to 5,463 s each on 4 vCPUs (AMD EPYC, Intel Xeon).", "r²SCAN relaxation, 126 runs (163 atoms): 130 to 1,142 s each on 16 vCPUs (AMD EPYC, Intel Xeon).", "HSE06 single point, 4 runs (163 atoms): 418 to 1,018 s each on 16 vCPUs (AMD EPYC, Intel Xeon)."]}